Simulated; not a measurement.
{"formula": "C28H20Cl6FeN4", "space_group": "P-1", "property": "Bader charges", "method": {"name": "r²SCAN+rVV10, with Bader's analysis of the density", "program": "our DFT code", "known_error": "In our tests on over 100 crystals, our DFT code's and VASP's mean charges of an element differed by 0.01 e in the median, and by about 0.3 e at most, in perchlorates, where our DFT code's match a calculation with all the electrons."}, "notes": ["Sites are numbered by element in the order of the structure's list, and are given only where an element's atoms differ by 0.05 e or more.", "A Bader charge is not an oxidation state: in a salt it's usually smaller, and in an alloy it also counts how the atoms share the space.", "Our own script averages the atoms' charges, and gives any maximum of the density on a bond between two like atoms of a non-metal or metalloid to those atoms."], "caution": "The crystal's structure or ground state is in some doubt; see the notes after the results.", "structure": {"cell": {"a": 6.2, "b": 8.179, "c": 13.133, "alpha": 83.07, "beta": 85.06, "gamma": 89.95}, "sites": [["N", "2i", 0.0706, 0.6213, 0.8436], ["N", "2i", 0.1464, 0.4919, 0.6997], ["H", "2i", 0.0258, 0.9315, 0.2125], ["H", "2i", 0.1776, 0.7009, 0.4423], ["H", "2i", 0.2052, 0.3738, 0.5718], ["H", "2i", 0.2492, 0.2464, 0.8775], ["H", "2i", 0.3242, 0.7461, 0.719], ["H", "2i", 0.3446, 0.8257, 0.9184], ["H", "2i", 0.3988, 0.3341, 0.0136], ["H", "2i", 0.3951, 0.9761, 0.0881], ["H", "2i", 0.4641, 0.611, 0.3129], ["H", "2i", 0.4535, 0.5273, 0.8489], ["Fe", "1a", 0, 0, 0], ["C", "2i", 0.0055, 0.4616, 0.229], ["C", "2i", 0.0199, 0.7525, 0.9956], ["C", "2i", 0.0596, 0.8826, 0.1401], ["C", "2i", 0.0683, 0.3353, 0.082], ["C", "2i", 0.0799, 0.4094, 0.6279], ["C", "2i", 0.0867, 0.2104, 0.9084], ["C", "2i", 0.1372, 0.6328, 0.3807], ["C", "2i", 0.2294, 0.4986, 0.2309], ["C", "2i", 0.231, 0.8263, 0.9853], ["C", "2i", 0.2557, 0.9054, 0.0743], ["C", "2i", 0.293, 0.3711, 0.0764], ["C", "2i", 0.2931, 0.5852, 0.3098], ["C", "2i", 0.3549, 0.8491, 0.6588], ["C", "2i", 0.3738, 0.4494, 0.1514], ["Cl", "2i", 0.1024, 0.9092, 0.613], ["Cl", "2i", 0.4674, 0.2165, 0.4407], ["Cl", "2i", 0.475, 0.0128, 0.7122]], "relaxed_in": "r²SCAN+rVV10", "starting_structure": "a measured one from the Crystallography Open Database"}, "values": {"mean_charges_e": {"N": -1.29, "H": 0.1, "Fe": 0.84, "C": 0.13, "Cl": -0.2}, "charges_of_unlike_sites_e": {"H1": 0.1, "H2": 0.08, "H3": 0.05, "H4": 0.08, "H5": 0.22, "H6": 0.09, "H7": 0.07, "H8": 0.08, "H9": 0.1, "H10": 0.11, "C1": 1.05, "C2": -0.11, "C3": -0.13, "C4": 0.63, "C5": 0.61, "C6": -0.15, "C7": -0.03, "C8": 0.0, "C9": -0.15, "C10": -0.15, "C11": -0.03, "C12": -0.03, "C13": 0.35, "C14": -0.05}, "mean_basin_volumes_Å3": {"N": 15.1, "H": 6.2, "Fe": 10.2, "C": 9.9, "Cl": 30.6}}, "ground_state": {"method": "r²SCAN+rVV10", "program": "our DFT code", "energy_above_hull_meV_per_atom": 345, "magnetic_order": "none"}, "notes_on_the_results": {"notes": ["The remaining notes are on the crystal's structure and ground state.", "In our tests on crystals of molecules, so narrow a gap in r²SCAN+rVV10 was typically 40 to 50% narrower than HSE06's."]}, "run_times": {"this_property": ["Our DFT code, r²SCAN+rVV10 single point with Bader charges (59 atoms, 60 k-points): 73 s on 16 vCPUs (Intel Xeon)."]}}